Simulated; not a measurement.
{"property": "adsorption energy", "adsorbate": "EtNH2", "adsorbate_name": "ethylamine", "adsorbate_formula": "C2H7N", "surface": "bare Rh(111)", "series": ["Adsorption of ammonia and the primary amines, RNH2, on bare Rh(111), changing the group R", "Adsorption of ethyl compounds, EtX, on bare Rh(111), changing the head group X", "Adsorption of EtNH2 on the close-packed faces of bare metals, changing the metal"], "definition": "The energy of the slab with one adsorbate, less those of the relaxed clean slab and the free adsorbate, so that a negative one means binding. It has no zero-point, thermal or spin–orbit term.", "method": "Plane-wave PAW DFT, with a dipole correction and Gaussian smearing of 0.2 eV, extrapolated to none. r²SCAN+rVV10 relaxed the slabs at a cutoff of 570 eV with a shifted 2×2 mesh, and their energies are single points with a Γ-centred 3×3 mesh. rev-vdW-DF2 and vdW-DF2 each relaxed the lowest structure and its references again, with no search of its own (so a looser form may be lower in it) and with the slab scaled to its own lattice, at 510 eV (570 for vdW-DF2). The free adsorbate is in a box, at Γ with 0.01 eV of smearing, relaxed from a conformer that the learned potential OrbMol chose. The DFT code's cutoffs are the middle of a smooth edge, and its single points have its search for lower electronic states. The slab's runs have no spin, though r²SCAN+rVV10 would lower the clean one's free energy at this smearing by 0.10 eV by making it magnetic, which is probably an artefact.", "slab": "The slab was cut from the bulk crystal, with 4 atomic layers. The lowest 2 are held at the bulk's places. Its cell has 64 Rh, and one adsorbate on one side, which is 1.01 per nm².", "search": "The learned potential PET-MAD with D3 and another learned potential proposed poses from 240 starts and 48 further moves. DFT took a few steps in 9 trials, and went on to relax 4. The search was for the whole molecule, and didn't look for its reactions, whose products may lie much lower. Starts were put in contact, so a barrier may lie between the gas and a structure here.", "known_errors": "Against 16 measured energies of NH₃ and small organic molecules on Cu, Ag, Au and Pt, r²SCAN+rVV10 failed our check. It missed them by 0.22 eV on average (31% of their mean), always binding too strongly, and changes between like cases by 0.22 eV (42%). The other methods' errors in the energies were 11% in rev-vdW-DF2, 34% in vdW-DF2 and 55% in RPBE (4 cases). Against the RPA on its own structures, on Cu, Ru, Mo and TiN, r²SCAN+rVV10 bound molecules more strongly by 0.42 eV on average (44%, in 38 cases), and atoms and radicals by 0.45 eV (12%, in 17). rev-vdW-DF2 did so by 21% and 13%. In 70 random cases, two searches that were at least as thorough as this one differed by over 0.05 eV in five (by up to 1.2 eV, or about 50%), and in a sixth only one of them found a minimum with the molecule whole. So a lower structure is missed in a few per cent or more. In 25 cases, 1.3 to 2 times the area moved the energy by 0.02 eV on average (1%), and 0.19 at most. On ten metallic faces two more held layers moved CO's and O's energies by 0.06 eV on average (2%), and by 0.13 at most.", "adsorption_energy_eV": {"r²SCAN+rVV10": -1.58, "rev-vdW-DF2": -1.4, "vdW-DF2": -1.06}, "agreement": "The 3 functionals agree on the sign. They span 0.52 eV, or 33% of r²SCAN+rVV10's value.", "log10_of_the_desorption_rate_per_s": {"about": "Only an estimate, which takes the binding energy for the barrier. Its prefactor of 1e16 per second is assumed, and could be off by two or three powers of ten. Each 0.1 eV of error in the energy is about another, and r²SCAN+rVV10 mostly binds too strongly, so the true rate is probably higher, and may lie outside the range. A reaction may come first.", "150 °C": {"r²SCAN+rVV10": -3, "range_over_the_functionals": [-3, 3]}, "300 °C": {"r²SCAN+rVV10": 2, "range_over_the_functionals": [2, 7]}}, "in_r²SCAN+rVV10": {"geometry": {"about": "A bond here is a distance within 0.4 Å of the sum of two covalent radii, or 0.3 Å with H.", "binding": "Its N is bonded to 1 Rh of the surface.", "bonds_to_the_surface": {"adsorbate N (which had bonds to 1 C and 2 H) to surface Rh": {"ang": [2.13], "bond_index_ICOBI": [0.37]}}, "height_of_its_lowest_N_over_the_outermost_Rh_ang": 2.25, "its_most_changed_bonds_free_and_adsorbed_ang": {"C–N": [[1.464, 1.485]]}, "angles_free_and_adsorbed_deg": {"at its bonded N": [[106.4, 109.8, 110.5], [106.6, 109.9, 110.1]]}, "largest_move_in_the_slab_but_for_H_ang": {"Rh": 0.13}, "shortest_distance_to_its_periodic_images_ang": 7.0}, "parts_of_the_energy_eV": {"straining_the_slab": 0.07, "straining_the_adsorbate": 0.05, "joining_the_two_in_those_shapes": -1.7}, "rVV10's_term_within_the_whole_eV": -0.38, "bader_charges_e": {"net_on_the_adsorbate's_atoms": 0.17, "at_its_closest_bonds_before_and_after": {"adsorbate N (which had bonds to 1 C and 2 H)": [-1.04, -1.02], "surface Rh": [-0.06, 0.12]}}, "dipole_of_the_free_adsorbate_debye": 1.26, "work_function_clean_and_covered_eV": [5.23, 4.05], "d_band_centre_of_the_clean_site_from_the_fermi_level_eV": {"Rh": -1.91}, "structure": {"about": "In Å, from the slab's nearest atom, with z along the outward normal.", "cell_ang": [[10.714, 0.0, 0.0], [-5.357, 9.279, 0.0], [0.0, 0.0, 27.0]], "adsorbate": ["C 1.14 -1.79 3.13", "C 1.08 -0.29 2.97", "N -0.07 0.13 2.13", "H 1.29 -2.29 2.16", "H 1.98 -2.06 3.76", "H 0.22 -2.19 3.57", "H 0.98 0.19 3.95", "H 1.98 0.10 2.50", "H -0.26 1.12 2.27", "H -0.92 -0.36 2.41"], "nearest_atoms_of_the_slab": ["Rh 0.00 0.00 0.00", "Rh 1.34 -2.33 -0.13", "Rh 2.69 0.01 -0.13", "Rh -1.35 2.34 -0.14", "Rh 1.34 2.34 -0.14", "Rh -2.70 0.00 -0.13", "Rh -1.36 -2.33 -0.14", "Rh -0.01 -4.64 -0.13", "Rh 2.67 -4.64 -0.13", "Rh 4.02 -2.32 -0.13"]}}, "as_the_other_functionals_relaxed_it": {"rev-vdW-DF2": {"lattice_longer_by_percent": 0.6, "bond_from_its_N_to_Rh_ang": 2.15}, "vdW-DF2": {"lattice_longer_by_percent": 4.3, "bond_from_its_N_to_Rh_ang": 2.24}}, "orbital_levels_from_the_vacuum_eV": {"about": "An empty level within 1.2 eV of the vacuum is left out.", "r²SCAN+rVV10": {"free_adsorbate": {"highest_filled": -5.68}}}, "runs_below": "They are those on the slab with its adsorbate, and any that ran out of memory. The references' had like inputs, and are left out with their warnings. The first steps were stopped after six on purpose, which the DFT code can call a failure.", "run_times": ["relaxations with a learned potential, and not DFT (74 atoms): 28 s on one shared H100.", "search for poses with the learned potential PET-MAD-S 1.6.0 and D3 (74 atoms): 1,269 s on 16 vCPUs (AMD EPYC).", "r²SCAN+rVV10 first steps from several poses in the DFT code, 3 runs (74 atoms): 199 to 606 s each on 8 vCPUs (AMD EPYC).", "r²SCAN+rVV10 relaxation, 3 runs (74 atoms): 63 to 349 s each on 8 vCPUs (AMD EPYC).", "r²SCAN+rVV10 single point, 2 runs (74 atoms): 606 to 1,404 s each on 8 vCPUs (Intel Xeon).", "rev-vdW-DF2 relaxation (74 atoms): 92 s on 8 vCPUs (AMD EPYC).", "rev-vdW-DF2 single point (74 atoms): 130 s on 8 vCPUs (AMD EPYC).", "vdW-DF2 relaxation (74 atoms): 514 s on 8 vCPUs (Intel Xeon).", "vdW-DF2 single point (74 atoms): 212 s on 8 vCPUs (Intel Xeon)."]}